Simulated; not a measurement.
{"formula": "Sr3GeO", "space_group": "Pnma", "property": "point defect", "of": {"defect": "Ge vacancy"}, "method": {"name": "r²SCAN+rVV10 supercell at one k-point, searched from several starting structures in PBEsol, corrected for its size, and set against HSE06's band edges", "program": "VASP 6.6.1, with our DFT code for the band edges and the permittivity, and pydefect 0.10.1 for the correction", "known_error": "Seven anion vacancies' levels were 0.6 eV from measured ones on average; formation energies were 0.5 eV off for Schottky and Frenkel pairs, nearly all in halides, and a like calculation of neutral oxygen vacancies was 0.8 eV off."}, "notes": ["Charges from +4 to +2 were calculated, in a supercell of 60 atoms whose images lie 10.1 Å apart. There, at one mean-value k-point, away from Γ, VASP relaxed five defect structures with PBEsol, and then, with r²SCAN+rVV10, the best at each charge that the defect held. A relaxation stops, often at its first step in the second functional, once it is predicted to gain under 4 meV more in the first or 8 meV in the second, and that gain is counted. One that runs out of steps may have up to 50 meV left. The size correction (after Kumagai and Oba) uses a static permittivity of 25 to 28 by axis.", "O₂ is taken as no richer than at 1000 K and 1 bar, and all else is at 0 K."], "caution": "Some of these results are doubtful; see the notes after them.", "values": {"host_band_gap_eV": 0.73, "stable_charges": [2, 1, 0], "further_charges_may_be_stable": true, "transition_levels": [{"charges": "+2/+1", "above_valence_band_eV": 0.71, "below_conduction_band_eV": 0.02, "kind": "shallow donor"}, {"charges": "+1/0", "above_valence_band_eV": 0.73, "below_conduction_band_eV": 0.01, "kind": "shallow donor"}], "formation_energy_with_fermi_level_at_valence_band_top_eV": {"+3": 0.91, "+2": 0.32, "+1": 1.03, "0": 1.75}, "formation_energy_with_fermi_level_in_mid_gap_eV": 1.05, "growth_for_these_energies": {"favours_the_defect": "most", "chemical_potentials_from_elements_at_0_K_eV": {"Ge": -2.1}, "in_equilibrium_with": ["elemental Sr", "solid SrO from the Materials Project"]}, "opposite_growth": {"chemical_potentials_from_elements_at_0_K_eV": {"Ge": -0.86}, "in_equilibrium_with": ["solid SrO from the Materials Project", "solid SrGe from the Materials Project"], "adds_to_formation_energy_eV": 1.24}}, "structure": {"cell": {"a": 7.109, "b": 10.06, "c": 7.109}, "sites": [["Sr", "4c", 0.0073, 0.25, 0.0575], ["Sr", "8d", 0.2234, 0.0298, 0.7231], ["Ge", "4c", 0.4804, 0.25, -0.0045], ["O", "4a", 0, 0, 0]], "relaxed_in": "r²SCAN+rVV10", "starting_structure": "a measured one from the Crystallography Open Database"}, "ground_state": {"method": "r²SCAN+rVV10", "program": "our DFT code", "energy_above_hull_meV_per_atom": 0, "magnetic_order": "none"}, "notes_on_the_results": {"notes": ["Aligned by the mean electrostatic potential, HSE06's valence-band top lies 0.15 eV below r²SCAN+rVV10's, and its conduction-band bottom 0.06 eV above r²SCAN+rVV10's, whose gap is 0.52 eV with the supercell's settings. Unless it is said below, a deep level stays put while those edges move, so its depth changes by that edge's shift.", "The level (+2/+1) is shallow: no supercell had that charge, and a hydrogen-like model with a calculated band mass of 0.23 free-electron masses binds it by roughly 0.019 eV. The level (+1/0) is shallow: no supercell had that charge, and a hydrogen-like model with a calculated band mass of 0.23 free-electron masses binds it by under 0.01 eV.", "At a charge of +2, its 9 nearest Sr (at first 3.18 to 3.77 Å away) move about 0.1 Å outwards.", "No run was made at a charge of +1 and 0, so a deeper state there isn't ruled out. No run was made at a negative charge, since the search stops where PBEsol shows no level of the defect's own for more electrons, so such a state isn't ruled out.", "At a charge of +3, where it isn't stable, the last carriers may be the band's own, which only so small a cell holds near the defect.", "The remaining notes are on the crystal's structure and ground state.", "At its size, the gap in r²SCAN+rVV10 is typically 20 to 40% too narrow, by our tests, and can be under half the real one."]}, "run_times": {"this_property": ["Our DFT code, r²SCAN single point, 2 runs (20 atoms): 15 s (24 k-points) and 24 s (72 k-points) on 4 vCPUs (AMD EPYC).", "Our DFT code, r²SCAN single point with band energies (20 atoms, 54 k-points, bands at 74 k-points): 22 s on 16 vCPUs (AMD EPYC).", "Our DFT code, r²SCAN single point with band energies, 2 runs (20 atoms): 18 s (32 k-points, bands at 4 k-points) and 21 s (54 k-points, bands at 5 k-points) on 4 vCPUs (AMD EPYC).", "Our DFT code, HSE06 single point (20 atoms, 32 k-points): 92 s on 32 vCPUs (AMD EPYC).", "Our DFT code, r²SCAN DFPT Γ-point phonons, permittivity and Born charges with their ground state (20 atoms, 72 k-points): 42 min on 16 vCPUs (AMD EPYC).", "Our DFT code, r²SCAN DFPT permittivity and Born charges with their ground state (20 atoms, 294 k-points, further k-points of its own for the field's response): 8.3 min on 16 vCPUs (AMD EPYC).", "pydefect, finite-size charge corrections, 7 runs: 1 to 3 s each on 4 vCPUs, summing to 15 s.", "Its runs, timed or not, include those on the perfect crystal, and any on an element, but not those behind its hull of competing phases."]}}